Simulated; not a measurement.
{"formula": "AgInTeS4", "space_group": "Imma", "property": "Seebeck coefficient against doping and temperature", "of": {"carriers": "holes"}, "method": {"name": "Boltzmann equation at a constant relaxation time, on HSE06's bands with spin–orbit coupling, as our own script fitted them to its levels and r²SCAN's", "program": "The DFT code and BoltzTraP2 26.3.1", "known_error": "In our tests on 16 doped crystals with gaps under 1 eV in r²SCAN, it missed 66 measured coefficients by 20 μV/K in the median, and nine in ten by under 70."}, "notes": ["BoltzTraP2 interpolated the bands from 421 k-points that symmetry leaves distinct, and misses further points near the edges by about 1 meV.", "Each mass is that of one parabolic band with as many holes and the same conductivity or Seebeck coefficient. Those are of the holes alone, and count the undoped crystal's own among them.", "The values without an axis are for grains of all orientations side by side.", "While one sign of carrier conducts, the coefficient depends on how the relaxation time changes with energy, and not on its length. The second set of values has scattering in proportion to the density of states, which in doped crystals missed measurements by more, nearly always falling short, and sometimes had the wrong sign.", "Doping only moves the Fermi level in the static crystal's bands, which is crude at 10²¹ per cm³. Phonon drag and polarons are left out, and whether the crystal can be so doped or so heated isn't calculated.", "The remaining notes are on the crystal's structure and ground state.", "r²SCAN puts Cu's and Ag's filled d levels too high, so such a compound's gap is typically 0.6 to 1.1 eV too narrow, and can close."], "caution": "Some of these results are doubtful; see the notes after them.", "structure": {"cell": {"a": 7.687, "b": 7.766, "c": 11.108}, "sites": [["Ag", "4e", 0, 0.25, 0.6361], ["In", "4c", 0.25, 0.25, 0.25], ["Te", "4a", 0, 0, 0], ["S", "8h", 0, 0.0213, 0.2416], ["S", "8i", 0.2429, 0.25, 0.0088]], "relaxed_in": "r²SCAN", "starting_structure": "a calculated one from the Alexandria database"}, "values": {"net_doping_per_cm3": [1e+18, 1e+19, 1e+20, 1e+21], "seebeck_coefficient_microvolt_per_K": {"300 K": [698, 500, 302, 112], "600 K": [759, 561, 362, 166], "900 K": [592, 586, 390, 190]}, "seebeck_coefficient_with_scattering_by_density_of_states_microvolt_per_K": {"300 K": [681, 483, 287, 107], "600 K": [752, 555, 357, 164], "900 K": [-349, 545, 387, 189]}, "seebeck_coefficient_by_axis_microvolt_per_K": {"a": {"300 K": [705, 507, 309, 121], "600 K": [768, 570, 371, 174], "900 K": [652, 594, 397, 197]}, "b": {"300 K": [683, 484, 286, 93], "600 K": [742, 544, 346, 152], "900 K": [541, 573, 378, 180]}, "c": {"300 K": [749, 550, 352, 150], "600 K": [791, 592, 393, 188], "900 K": [634, 602, 405, 200]}}, "conductivity_over_relaxation_time_1e18_per_ohm_m_s": {"300 K": [0.02, 0.2, 2.0, 18], "600 K": [0.018, 0.18, 1.7, 16], "900 K": [0.018, 0.16, 1.6, 15]}, "conductivity_over_relaxation_time_by_axis_1e18_per_ohm_m_s": {"a": {"300 K": [0.015, 0.15, 1.5, 14], "600 K": [0.014, 0.14, 1.4, 14], "900 K": [0.015, 0.13, 1.3, 13]}, "b": {"300 K": [0.037, 0.37, 3.6, 29], "600 K": [0.028, 0.28, 2.8, 24], "900 K": [0.028, 0.23, 2.3, 21]}, "c": {"300 K": [0.0089, 0.089, 0.91, 11], "600 K": [0.011, 0.11, 1.1, 12], "900 K": [0.012, 0.11, 1.1, 11]}}, "undoped_seebeck_coefficient_microvolt_per_K": {"600 K": -643, "900 K": -434}, "undoped_seebeck_coefficient_with_scattering_by_density_of_states_microvolt_per_K": {"600 K": -949, "900 K": -630}, "undoped_seebeck_coefficient_by_axis_microvolt_per_K": {"a": {"600 K": -539, "900 K": -332}, "b": {"600 K": -680, "900 K": -493}, "c": {"600 K": -647, "900 K": -369}}, "undoped_conductivity_over_relaxation_time_1e18_per_ohm_m_s": {"600 K": 0.00023, "900 K": 0.016}, "undoped_conductivity_over_relaxation_time_by_axis_1e18_per_ohm_m_s": {"a": {"600 K": 0.00015, "900 K": 0.0098}, "b": {"600 K": 0.00039, "900 K": 0.028}, "c": {"600 K": 0.00015, "900 K": 0.0094}}, "undoped_carriers_of_each_sign_per_cm3": {"600 K": 2200000000000000.0, "900 K": 1.7e+17}, "fermi_level_below_the_valence_band_top_eV": {"300 K": [-0.16, -0.1, -0.03, 0.05], "600 K": [-0.35, -0.24, -0.11, 0.03], "900 K": [-0.57, -0.39, -0.21, -0.01]}, "conductivity_mass_in_electron_masses": {"300 K": [1.4, 1.4, 1.4, 1.6], "600 K": [1.6, 1.6, 1.6, 1.7], "900 K": [1.8, 1.8, 1.8, 1.9]}, "seebeck_mass_in_electron_masses": {"300 K": [4.9, 4.9, 4.8, 4.1], "600 K": [3.9, 3.9, 3.9, 3.6], "900 K": [3.2, 3.2, 3.2, 2.9]}, "highest_power_factor_over_relaxation_time_1e10_W_per_m_K2_s": {"300 K": 26, "600 K": 46, "900 K": 54}, "doping_at_that_power_factor_per_cm3": {"300 K": 4e+20, "600 K": 9e+20, "900 K": 1e+21}, "seebeck_coefficient_at_that_power_factor_microvolt_per_K": {"300 K": 175, "600 K": 176, "900 K": 190}, "gap_of_these_bands_eV": 1.16}, "ground_state": {"method": "r²SCAN", "program": "dft", "energy_above_hull_meV_per_atom": 35, "magnetic_order": "none"}, "notes_on_the_results": {"notes": ["The bands are r²SCAN's, corrected by a fit to HSE06's own levels at 36 k-points. Near the edges the fit misses a point that is left out of it by about 6 meV, on average.", "The bands have a gap of 1.16 eV, against a gap of 0.82 eV in r²SCAN with spin–orbit coupling.", "Within 0.3 eV of their top, the valence bands have maxima at a point near k = (0.61, 0.32, 0.01) (2 valleys), at the zone-boundary point k = (0, 0, 1) (one valley, 0.01 eV lower), at a point near k = (0.01, 0.18, 1) (2 valleys, 0.07 eV lower) and at Γ (one valley, 0.26 eV lower). Here k is in the reciprocal axes of the conventional cell. Valleys with a barrier of under 15 meV between them count as one.", "The undoped crystal's own electrons and holes change the coefficient by 10 μV/K or more up to 10¹⁸ per cm³ at 900 K, and the second set's often at heavier doping and lower temperature too. Those values hang on the gap, and on giving electrons and holes the same relaxation time.", "The undoped values hang on the gap, and the coefficient above all on the assumption that electrons and holes have the same relaxation time. At 600 K they hold only for a perfect crystal, since a real one's defects can outnumber so few carriers. At 600 K the coefficient can be tens of μV/K off, since the sums count no state over 18 kT from the Fermi level. At 300 K the gap is too wide for the sums to give them.", "The highest power factor is sought among the dopings of 10¹⁷ to 10²¹ per cm³ that give the coefficient the carriers' own sign, and leave the Fermi level within 0.5 eV of the gap. At 900 K it is still rising at one of those limits."]}, "run_times": {"this_property": ["r²SCAN+SOC single point with band energies, 10 runs (14 atoms, 72 k-points): from 17 s (bands at 6 k-points) to 1.9 min (bands at 72 k-points) on 16 vCPUs (Intel Xeon), summing to 8.1 min.", "Gaussian-process model of a hybrid's correction to the bands, 3 runs: 2 to 3 s each on 4 vCPUs (AMD EPYC), summing to 7 s.", "HSE06+SOC single point with band energies, 3 runs (14 atoms, 16 k-points, light settings): from 59 s (bands at 9 k-points) to 2.2 min (bands at 12 k-points) on 32 vCPUs (Intel Xeon), summing to 5.2 min.", "BoltzTraP2, band interpolation and Boltzmann transport (14 atoms, 12 bands, 421 irreducible k-points): 11 s on 4 vCPUs (AMD EPYC).", "BoltzTraP2, band interpolation and search for valleys (14 atoms, 12 bands, 421 irreducible k-points): 8 s on 4 vCPUs (AMD EPYC).", "Together these used 5.0 vCPU-hours."]}}